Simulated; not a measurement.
{"formula": "MnPS", "space_group": "P2_1/c", "property": "magnetic ground state among collinear orders", "method": {"name": "r²SCAN", "program": "dft", "known_error": "On metals of V to Ni other than oxides and halides in our tests, it told rightly whether a magnet has a net moment or is an antiferromagnet in 82 of 96, made strong magnets' net moments 14% too large on average, and gave moments to 13 of 22 that have no magnetic order. Its competing phases and elements may have used any of our builds. Put on one zero, their energies agreed within 0.13 meV per atom in nine of ten, but about one magnetic run in fifty ended in another state."}, "notes": ["The moments are spins alone, and a site's is that within a sphere whose radius is about 0.4 of its atom's shortest bond.", "Plain r²SCAN's moments in the antiferromagnetic metals that we tested were about right where the measured ones are large, but 1 to 2 μB too high where those are about 2 μB or less. Plain r²SCAN also gives moments, small or large, to many metals that have no magnetic order."], "caution": "Some of these results are doubtful; see the notes after them.", "structure": {"cell": {"a": 5.818, "b": 5.666, "c": 5.722, "beta": 108.22}, "sites": [["Mn", "4e", 0.248, -0.0045, 0.2432], ["P", "4e", 0.3573, 0.6211, 0.1624], ["S", "4e", 0.1515, 0.1227, 0.8259]], "relaxed_in": "r²SCAN", "starting_structure": "a calculated one from the Alexandria database"}, "values": {"magnetic_order": "antiferromagnetic", "kind_of_order_is_decided_in_this_method": true, "net_moment_μB_per_formula_unit": 0.0, "site_moments_μB": {"Mn": [2.15, -2.15], "P": [0.12, -0.12], "S": [0.03, -0.03]}, "list_of_orders": [{"order": "spins opposed in none of the Mn–Mn pairs at 3.44 Å, all at 4.08 Å, all at 6.33 Å and all at 6.35 Å (2.6 μB on Mn)", "energy_meV_per_magnetic_atom": -60}, {"order": "the ground state's order (spins opposed in half of the Mn–Mn pairs at 3.44 Å, 1/4 at 4.08 Å, half at 6.33 Å and all at 6.35 Å)", "energy_meV_per_magnetic_atom": -23}, {"order": "parallel spins", "energy_meV_per_magnetic_atom": 0}, {"order": "spins opposed in all of the Mn–Mn pairs at 3.44 Å, half at 4.08 Å, all at 6.33 Å and none at 6.35 Å", "energy_meV_per_magnetic_atom": 1.3}]}, "ground_state": {"method": "r²SCAN", "program": "dft", "energy_above_hull_meV_per_atom": 248}, "notes_on_the_results": {"notes": ["By their coarse meshes of k-points, the list's energies can be several meV off.", "Another structure of this formula, one built by analogy with a form of CoPS, in space group P2_13, lies 34 meV per atom below the crystal.", "Spins are opposed in all of the Mn–Mn pairs at 3.32 Å and in none at 3.44 Å. The spins form (100) layers 2.8 Å apart, two up and two down.", "This is the lowest state found from 30 collinear starts. The list's distances and energies, per Mn, are from rougher runs with fewer k-points, on one structure close to the final one. With the two compared states relaxed and with the full k-points, this state lies 36 meV per Mn below parallel spins. The order that is lowest in the list ends 5.0 meV per Mn above this one. The list leaves out further states, from +22 up.", "The ground state's bands, in r²SCAN, touch or overlap only slightly, and that functional can close a real gap."]}}